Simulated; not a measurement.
{"formula": "GdHoCu2O2Se2", "space_group": "P4mm", "property": "refractive index and optical absorption", "method": {"name": "r²SCAN by independent particles, moved to HSE06's gap, without excitons, local fields, phonons or spin–orbit coupling", "program": "our DFT code", "known_error": "We have no test on magnets or with 4f electrons held in the core, and in our tests on 54 other crystals with direct gaps over 1.2 eV, it missed the refractive index measured below the gap by 3% on average."}, "notes": ["In a magnet one shift for all transitions is crude, and those within an ion's own shell, which colour many such crystals, are missing. The 4f electrons of Ho are held in the core, so every transition from or to them is missing, and the real crystal can absorb light below these onsets. r²SCAN misplaces the f levels of Gd, so the transitions from or to them are unreliable.", "Spin–orbit coupling, which is left out, may lower the onsets.", "The onsets share the error of HSE06's gap. In our tests on 80 compounds of Cu or Ag, HSE06 missed the measured gap by 0.35 eV on average, and was usually too narrow.", "The remaining notes are on the crystal's structure and ground state.", "Ho is calculated as trivalent, with its 4f electrons held in the core, so their moment and levels are left out. Its PAW file is pslibrary's, regenerated with an added f projector that was set by agreement with VASP.", "r²SCAN binds monovalent Cu in oxides too weakly against divalent Cu and the metal, by about 0.1 eV for each Cu atom in our test against measurement. So it makes Cu₂O unstable against CuO and Cu, though the real one is stable.", "The gap in r²SCAN is typically 20 to 30% too narrow, by our tests.", "r²SCAN can choose the wrong magnetic order, or give one to a crystal that really has none."], "structure": {"cell": {"a": 3.876, "c": 8.733}, "sites": [["Gd", "1a", 0, 0, 0], ["Ho", "1b", 0.5, 0.5, 0.2594], ["Cu", "2c", 0.5, 0, 0.6302], ["O", "2c", 0.5, 0, 0.1352], ["Se", "1a", 0, 0, 0.45], ["Se", "1b", 0.5, 0.5, 0.812]], "relaxed_in": "r²SCAN", "starting_structure": "a calculated one from the Open Quantum Materials Database"}, "values": {"refractive_index_at_long_wavelengths": 2.61, "electronic_permittivity": 6.81, "refractive_index_at_589_nm": 2.81, "refractive_index_at_589_nm_by_polarisation": {"across c": 2.85, "along c": 2.72}, "birefringence_at_long_wavelengths": 0.081, "birefringence_at_589_nm": 0.136, "abbe_number": null, "onset_of_direct_absorption_at_1_per_μm_eV": 2.44, "onset_above_band_gap_eV": 0.05, "onset_of_direct_absorption_at_10_per_μm_eV": 3.09, "direct_absorption_at_589_nm_per_μm": 0, "efficiency_of_an_ideal_solar_cell_0.5_μm_thick_by_direct_absorption_percent": 12.8}, "ground_state": {"method": "r²SCAN", "program": "our DFT code", "energy_above_hull_meV_per_atom": 8, "magnetic_order_without_the_4f_moments_of_Ho": "antiferromagnetic"}, "notes_on_the_results": {"notes": ["Every transition is moved up by 0.67 eV, which makes the least direct gap 2.39 eV, as in HSE06. That is also its band gap.", "The transition across r²SCAN's least direct gap is allowed: its Kane energy 2|p|²/m is 2.54 eV, as a mean over polarisations (3.8 across c and 0.00 along c). That is summed over the 2 transitions within about 0.03 eV of the lowest.", "Some polarisation reaches 1 per μm at 2.42 eV, and at 3.12 eV all of them do, a spread of 0.70 eV. By axis, it is first reached at 2.42 eV across c and 3.12 eV along c.", "Up to 9 eV, the mean ε₂, smoothed by 0.1 eV, has peaks of 7.4 at 5.0 eV, 7.4 at 5.8 eV and 10 at 7.1 eV.", "The mean index rises by 0.2113 from 656 to 486 nm, for an Abbe number of 8.6, which doesn't count, since the crystal absorbs at or near those wavelengths.", "Sunlight (AM1.5G) offers 7.6 mA/cm² above the band gap of 2.39 eV, of which a film 500 nm thick on a mirror, with no reflection at its front, absorbs 6.7. With only the radiative loss of a perfect absorber with that gap, a film's efficiency would be 12.8%."]}, "run_times": {"this_property": ["Our DFT code, HSE06 single point with band energies (16 atoms, 32 k-points, bands at 1 k-point, spin-polarised): 4.1 min on 16 vCPUs (Intel Xeon).", "Our DFT code, r²SCAN single point with independent-particle optics (16 atoms, 150 k-points, 75-point k-mesh for the optics, 199 bands, k·p interpolation between the k-points, spin-polarised): 7.8 min on 4 vCPUs (Intel Xeon).", "Our DFT code, r²SCAN single point with independent-particle optics (16 atoms, 150 k-points, 1 k-point for the optics, 59 empty bands, spin-polarised): 4.8 min on 4 vCPUs (Intel Xeon).", "Together these used 1.9 vCPU-hours."]}}